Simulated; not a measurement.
{"formula": "CaRh6Sb4", "space_group": "P-6m2", "property": "Bader charges", "method": {"name": "r²SCAN, with Bader's analysis of the density", "program": "our DFT code", "known_error": "In our tests on over 100 crystals, our DFT code's and VASP's mean charges of an element differed by 0.01 e in the median, and by about 0.3 e at most, in perchlorates, where our DFT code's match a calculation with all the electrons."}, "notes": ["Sites are numbered by element in the order of the structure's list, and are given only where an element's atoms differ by 0.05 e or more.", "A Bader charge is not an oxidation state: in a salt it's usually smaller, and in an alloy it also counts how the atoms share the space.", "Our own script averages the atoms' charges, and gives any maximum of the density on a bond between two like atoms of a non-metal or metalloid to those atoms.", "Electrons between the atoms, as in an electride, count as an atom's unless the density has a maximum there.", "The values leave out spin–orbit coupling."], "structure": {"cell": {"a": 7.601, "c": 3.982}, "sites": [["Ca", "1a", 0, 0, 0], ["Rh", "3j", 0.5356, 0.4644, 0], ["Rh", "3k", 0.2019, 0.7981, 0.5], ["Sb", "1c", "1/3", "2/3", 0], ["Sb", "3k", 0.8111, 0.1889, 0.5]], "relaxed_in": "r²SCAN", "starting_structure": "a calculated one, made by putting other elements into a structure from the Materials Project or the Crystallography Open Database and relaxing it with the learned potential PET-OMat"}, "values": {"mean_charges_e": {"Ca": 1.41, "Rh": -0.46, "Sb": 0.34}, "charges_of_unlike_sites_e": {"Rh1": -0.38, "Rh2": -0.55, "Sb1": 0.6, "Sb2": 0.26}, "mean_basin_volumes_Å3": {"Ca": 13.5, "Rh": 18.2, "Sb": 19.1}}, "ground_state": {"method": "r²SCAN", "program": "our DFT code", "energy_above_hull_meV_per_atom": 0, "magnetic_order": "none"}, "run_times": {"this_property": ["Our DFT code, r²SCAN single point with Bader charges (11 atoms, 637 k-points): 52 s on 4 vCPUs (AMD EPYC)."]}}